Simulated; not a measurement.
{"material": "monolayer WSe₂ on NiSi₂(110)", "family": "contacts to monolayer semiconductors", "design": {"channel": "WSe2", "contact": "NiSi2", "face": "(110)"}, "system": "monolayer WSe₂ on NiSi₂(110)", "channel": "WSe₂", "contact": "NiSi₂", "contact_structure": "fluorite", "contact_face": "(110)", "method": "One unstrained sheet on a slab of the contact, relaxed in r²SCAN+rVV10 by our DFT code, with 0.1 eV of Gaussian smearing, from a structure that the learned potential PET-MAD had chosen and relaxed. The free sheet's HSE06 band edges, with spin–orbit shifts from r²SCAN in VASP, are placed by the electrostatic potential at the sheet's innermost atoms. The values are the cells' weighted mean.", "check_against_measurements": {"summary": "Against published spectra of 18 monolayers on clean conductors (such as those of Bruix et al.), hole barriers were 0.20 eV off (root mean square, and 0.64 at worst), and the change from one channel to another 0.13 eV off, while three monolayer transistors' electron barriers (Xing et al. and Liu et al.) were 0.16 to 0.63 eV under the calculated ones. The change from one contact to another is much less sure: in those spectra it was 0.23 eV off, no better than predicting no change (0.20), and in devices, mostly of thicker flakes that were calculated as one sheet, it was 0.34 eV off against 0.42, a gain that rests on one laboratory's series, with only 5 of 14 large calculated changes measured at half their size or more. One more measured contact gave no result, as its relaxation didn't settle. A later comparison, with one spectrum each of MoSSe, WSSe, PtTe₂, phosphorene, arsenene and PbI₂ (such as that of Sakano et al.), was worse: their hole barriers were 0.38 eV off (0.73 for phosphorene), and a change of channel 0.41 eV, against 0.73 for predicting none. Beyond those, only the dichalcogenides of Mo and W, PtSe₂, InSe and GaSe were compared. The other properties, the metallic compounds and most of the other contacts weren't.", "properties": {"electron barrier": {"bar": "missed, with an error of 0.23 eV in a change of contact in spectra, against 0.20 for predicting no change, though it met the bar in devices and, over all the spectra, for a change of channel", "least_change_taken_as_resolved": "0.45 eV"}, "hole barrier": {"bar": "missed, with an error of 0.23 eV in a change of contact in spectra, against 0.20 for predicting no change, though it met the bar in devices and, over all the spectra, for a change of channel", "least_change_taken_as_resolved": "0.45 eV"}}, "failed": {"a barrier's change between two contacts, against spectra": "an error in a change of 0.23 eV, against a bar of 0.40 and 0.20 for predicting no change, though it beat that against devices"}}, "limits": "This is an ideal, clean and static contact to an undoped sheet, unlike a metal that is evaporated straight onto one. The free sheet's edges are moved rigidly, which leaves out the contact's screening of the gap and the mixing of their states. Barriers read from transistors can be far lower. Only pure Fe, Co and Ni have spin, and no charge density wave is looked for. The sheet can shift one thin slab's work function by up to about 0.3 eV.", "definitions": "The electron barrier is the sheet's conduction edge less the Fermi level, and the hole barrier the Fermi level less its valence edge. The spacing is between the two facing planes of atoms. The work of separation parts the two without letting either relax.", "free_sheet": {"structure": "2H", "lattice_A": [3.299, 3.299], "ionisation_energy_eV": 5.229, "electron_affinity_eV": 3.48}, "values": {"electron_barrier_eV": 1.209, "hole_barrier_eV": 0.54, "work_function_of_slab_underside_eV": 4.935, "vacuum_level_change_on_adding_sheet_eV": -0.232, "rigid_work_of_separation_J_per_m2": 0.363, "spacing_between_outer_planes_A": 3.381}, "cells": [{"contact_thickness": "5 planes", "contact_strains": [0.039, -0.0011], "area_A2": 169.63, "weight": 0.5, "values": {"electron_barrier_eV": 1.299, "hole_barrier_eV": 0.451, "work_function_of_slab_underside_eV": 5.024, "vacuum_level_change_on_adding_sheet_eV": -0.231, "rigid_work_of_separation_J_per_m2": 0.359, "spacing_between_outer_planes_A": 3.388}, "largest_force_eV_per_A": 0.031, "structure_from_learned_potential": {"cell_A": [[-6.598, 0.0, 0.0], [-1.649, -25.711, 0.0], [0.0, 0.0, 28.341]], "symbols": ["W", "Se", "Se", "W", "Se", "Se", "W", "Se", "Se", "W", "Se", "Se", "W", "Se", "Se", "W", "Se", "Se", "W", "Se", "Se", "W", "Se", "Se", "W", "Se", "Se", "W", "Se", "Se", "W", "Se", "Se", "W", "Se", "Se", "W", "Se", "Se", "W", "Se", "Se", "W", "Se", "Se", "W", "Se", "Se", "W", "Se", "Se", "W", "Se", "Se", "Si", "Si", "Si", "Si", "Si", "Si", "Si", "Si", "Si", "Si", "Si", "Si", "Si", "Si", "Si", "Si", "Ni", "Ni", "Ni", "Ni", "Ni", "Ni", "Ni", "Ni", "Si", "Si", "Si", "Si", "Si", "Si", "Si", "Si", "Si", "Si", "Si", "Si", "Si", "Si", "Si", "Si", "Ni", "Ni", "Ni", "Ni", "Ni", "Ni", "Ni", "Ni", "Si", "Si", "Si", "Si", "Si", "Si", "Si", "Si", "Si", "Si", "Si", "Si", "Si", "Si", "Si", "Si", "Ni", "Ni", "Ni", "Ni", "Ni", "Ni", "Ni", "Ni", "Si", "Si", "Si", "Si", "Si", "Si", "Si", "Si", "Si", "Si", "Si", "Si", "Si", "Si", "Si", "Si", "Ni", "Ni", "Ni", "Ni", "Ni", "Ni", "Ni", "Ni", "Si", "Si", "Si", "Si", "Si", "Si", "Si", "Si", "Si", "Si", "Si", "Si", "Si", "Si", "Si", "Si", "Ni", "Ni", "Ni", "Ni", "Ni", "Ni", "Ni", "Ni"], "positions_A": [[-12.045, -27.75, 19.658], [-12.048, -25.853, 21.337], [-12.047, -25.84, 18.002], [-8.748, -27.749, 19.662], [-8.749, -25.851, 21.34], [-8.75, -25.839, 18.012], [-10.401, -24.895, 19.674], [-10.399, -22.988, 21.341], [-10.398, -22.994, 18.012], [-12.049, -22.038, 19.67], [-12.044, -20.123, 21.326], [-12.039, -20.144, 17.998], [-7.1, -24.894, 19.673], [-7.1, -22.988, 21.341], [-7.1, -22.991, 18.007], [-8.749, -22.036, 19.671], [-8.743, -20.123, 21.328], [-8.742, -20.141, 17.997], [-10.391, -19.178, 19.654], [-10.385, -17.263, 21.31], [-10.385, -17.285, 17.982], [-12.034, -16.32, 19.637], [-12.03, -14.407, 21.298], [-12.029, -14.424, 17.971], [-7.094, -19.178, 19.65], [-7.09, -17.264, 21.306], [-7.084, -17.283, 17.975], [-8.737, -16.318, 19.632], [-8.732, -14.409, 21.293], [-8.73, -14.417, 17.961], [-10.38, -13.46, 19.623], [-10.374, -11.551, 21.284], [-10.377, -11.557, 17.958], [-12.028, -10.605, 19.619], [-12.027, -8.699, 21.281], [-12.027, -8.698, 17.961], [-7.081, -13.46, 19.626], [-7.08, -11.552, 21.288], [-7.068, -11.566, 17.955], [-8.725, -10.602, 19.611], [-8.732, -8.702, 21.284], [-8.726, -8.699, 17.94], [-10.377, -7.744, 19.612], [-10.386, -5.855, 21.297], [-10.392, -5.829, 17.957], [-7.086, -7.75, 19.618], [-7.089, -5.854, 21.295], [-7.084, -5.834, 17.973], [-8.742, -4.894, 19.633], [-8.746, -3.003, 21.319], [-8.741, -2.976, 17.988], [-5.44, -4.89, 19.636], [-5.445, -3.001, 21.323], [-5.45, -2.974, 17.992], [-4.276, -3.192, 14.647], [0.054, 0.022, 14.673], [-6.348, -9.641, 14.634], [-2.016, -6.414, 14.629], [-4.078, -12.858, 14.65], [-6.144, -19.256, 14.654], [-1.813, -16.057, 14.654], [-3.871, -22.47, 14.669], [-6.538, -4.823, 14.646], [-2.203, -1.61, 14.654], [-2.007, -11.281, 14.64], [-4.272, -8.052, 14.632], [-6.336, -14.49, 14.663], [-1.795, -20.909, 14.657], [-4.066, -17.695, 14.671], [-6.121, -24.118, 14.653], [-6.543, -2.408, 14.563], [-3.864, -24.902, 14.556], [-2.01, -8.846, 14.586], [-4.278, -5.627, 14.58], [-6.338, -12.06, 14.573], [-1.807, -18.479, 14.562], [-4.072, -15.271, 14.559], [-6.135, -21.688, 14.565], [-1.031, -3.214, 12.766], [-3.299, 0.0, 12.766], [-3.093, -9.642, 12.766], [-5.36, -6.428, 12.766], [-0.825, -12.856, 12.766], [-2.886, -19.284, 12.766], [-5.154, -16.07, 12.766], [-7.216, -22.497, 12.766], [-3.196, -4.821, 12.766], [-5.464, -1.607, 12.766], [-5.257, -11.249, 12.766], [-0.928, -8.035, 12.766], [-2.99, -14.463, 12.766], [-5.051, -20.89, 12.766], [-7.319, -17.677, 12.766], [-2.783, -24.104, 12.766], [-3.247, -2.41, 12.649], [-7.164, -24.908, 12.649], [-5.309, -8.838, 12.649], [-0.979, -5.624, 12.649], [-3.041, -12.052, 12.649], [-5.103, -18.48, 12.649], [-7.371, -15.266, 12.649], [-2.835, -21.694, 12.649], [-4.33, -3.214, 10.823], [-8.247, -25.711, 10.823], [-6.391, -9.642, 10.823], [-2.062, -6.428, 10.823], [-4.124, -12.856, 10.823], [-6.185, -19.284, 10.823], [-1.856, -16.07, 10.823], [-3.917, -22.497, 10.823], [-6.494, -4.821, 10.823], [-2.165, -1.607, 10.823], [-1.959, -11.249, 10.823], [-4.226, -8.035, 10.823], [-6.288, -14.463, 10.823], [-1.752, -20.89, 10.823], [-4.02, -17.677, 10.823], [-6.082, -24.104, 10.823], [-6.546, -2.41, 10.835], [-3.866, -24.908, 10.835], [-2.01, -8.838, 10.835], [-4.278, -5.624, 10.835], [-6.34, -12.052, 10.835], [-1.804, -18.48, 10.835], [-4.072, -15.266, 10.835], [-6.134, -21.694, 10.835], [-1.031, -3.214, 8.9], [-4.948, -25.711, 8.9], [-3.093, -9.642, 8.9], [-5.36, -6.428, 8.9], [-0.825, -12.856, 8.9], [-2.886, -19.284, 8.9], [-5.154, -16.07, 8.9], [-7.216, -22.497, 8.9], [-3.196, -4.821, 8.9], [-5.464, -1.607, 8.9], [-5.257, -11.249, 8.9], [-0.928, -8.035, 8.9], [-2.99, -14.463, 8.9], [-5.051, -20.89, 8.9], [-7.319, -17.677, 8.9], [-2.783, -24.104, 8.9], [-3.247, -2.41, 8.99], [-7.164, -24.908, 8.99], [-5.309, -8.838, 8.99], [-0.979, -5.624, 8.99], [-3.041, -12.052, 8.99], [-5.103, -18.48, 8.99], [-7.371, -15.266, 8.99], [-2.835, -21.694, 8.99], [-4.33, -3.214, 7.0], [-8.247, -25.711, 7.0], [-6.391, -9.642, 7.0], [-2.062, -6.428, 7.0], [-4.124, -12.856, 7.0], [-6.185, -19.284, 7.0], [-1.856, -16.07, 7.0], [-3.917, -22.497, 7.0], [-6.494, -4.821, 7.0], [-2.165, -1.607, 7.0], [-1.959, -11.249, 7.0], [-4.226, -8.035, 7.0], [-6.288, -14.463, 7.0], [-1.752, -20.89, 7.0], [-4.02, -17.677, 7.0], [-6.082, -24.104, 7.0], [-6.546, -2.41, 7.109], [-3.866, -24.908, 7.109], [-2.01, -8.838, 7.109], [-4.278, -5.624, 7.109], [-6.34, -12.052, 7.109], [-1.804, -18.48, 7.109], [-4.072, -15.266, 7.109], [-6.134, -21.694, 7.109]]}, "structure_after_dft": {"cell_A": [[-6.598, 0.0, 0.0], [-1.649, -25.711, 0.0], [0.0, 0.0, 28.341]], "symbols": ["W", "Se", "Se", "W", "Se", "Se", "W", "Se", "Se", "W", "Se", "Se", "W", "Se", "Se", "W", "Se", "Se", "W", "Se", "Se", "W", "Se", "Se", "W", "Se", "Se", "W", "Se", "Se", "W", "Se", "Se", "W", "Se", "Se", "W", "Se", "Se", "W", "Se", "Se", "W", "Se", "Se", "W", "Se", "Se", "W", "Se", "Se", "W", "Se", "Se", "Si", "Si", "Si", "Si", "Si", "Si", "Si", "Si", "Si", "Si", "Si", "Si", "Si", "Si", "Si", "Si", "Ni", "Ni", "Ni", "Ni", "Ni", "Ni", "Ni", "Ni", "Si", "Si", "Si", "Si", "Si", "Si", "Si", "Si", "Si", "Si", "Si", "Si", "Si", "Si", "Si", "Si", "Ni", "Ni", "Ni", "Ni", "Ni", "Ni", "Ni", "Ni", "Si", "Si", "Si", "Si", "Si", "Si", "Si", "Si", "Si", "Si", "Si", "Si", "Si", "Si", "Si", "Si", "Ni", "Ni", "Ni", "Ni", "Ni", "Ni", "Ni", "Ni", "Si", "Si", "Si", "Si", "Si", "Si", "Si", "Si", "Si", "Si", "Si", "Si", "Si", "Si", "Si", "Si", "Ni", "Ni", "Ni", "Ni", "Ni", "Ni", "Ni", "Ni", "Si", "Si", "Si", "Si", "Si", "Si", "Si", "Si", "Si", "Si", "Si", "Si", "Si", "Si", "Si", "Si", "Ni", "Ni", "Ni", "Ni", "Ni", "Ni", "Ni", "Ni"], "positions_A": [[-12.041, -27.75, 19.665], [-12.044, -25.851, 21.339], [-12.041, -25.842, 18.0], [-8.746, -27.751, 19.672], [-8.742, -25.848, 21.339], [-8.745, -25.84, 18.015], [-10.396, -24.894, 19.68], [-10.39, -22.987, 21.344], [-10.39, -22.987, 18.019], [-12.04, -22.034, 19.68], [-12.036, -20.126, 21.344], [-12.033, -20.132, 18.008], [-7.091, -24.891, 19.674], [-7.092, -22.988, 21.343], [-7.092, -22.982, 18.006], [-8.739, -22.032, 19.679], [-8.735, -20.124, 21.341], [-8.737, -20.122, 18.013], [-10.387, -19.174, 19.678], [-10.379, -17.263, 21.336], [-10.379, -17.268, 18.013], [-12.033, -16.318, 19.671], [-12.031, -14.407, 21.328], [-12.023, -14.419, 18.0], [-7.082, -19.172, 19.674], [-7.083, -17.266, 21.339], [-7.082, -17.273, 17.995], [-8.726, -16.311, 19.668], [-8.73, -14.406, 21.331], [-8.734, -14.412, 17.987], [-10.378, -13.457, 19.663], [-10.38, -11.55, 21.323], [-10.393, -11.557, 17.988], [-12.035, -10.605, 19.659], [-12.035, -8.698, 21.321], [-12.046, -8.705, 17.994], [-7.084, -13.464, 19.657], [-7.089, -11.556, 21.317], [-7.075, -11.567, 17.979], [-8.736, -10.608, 19.643], [-8.744, -8.706, 21.309], [-8.735, -8.704, 17.966], [-10.39, -7.751, 19.642], [-10.393, -5.853, 21.314], [-10.397, -5.838, 17.974], [-7.092, -7.752, 19.656], [-7.094, -5.849, 21.324], [-7.092, -5.849, 17.996], [-8.743, -4.897, 19.657], [-8.746, -2.998, 21.331], [-8.74, -2.99, 17.996], [-5.445, -4.894, 19.657], [-5.444, -2.996, 21.329], [-5.45, -2.98, 17.996], [-4.266, -3.184, 14.63], [0.061, 0.025, 14.637], [-6.329, -9.626, 14.627], [-1.999, -6.399, 14.624], [-4.061, -12.845, 14.638], [-6.127, -19.252, 14.636], [-1.796, -16.048, 14.638], [-3.86, -22.469, 14.638], [-6.556, -4.833, 14.633], [-2.225, -1.618, 14.642], [-2.023, -11.279, 14.63], [-4.287, -8.06, 14.626], [-6.355, -14.49, 14.635], [-1.808, -20.924, 14.628], [-4.08, -17.706, 14.629], [-6.139, -24.129, 14.635], [-6.545, -2.407, 14.556], [-3.865, -24.902, 14.551], [-2.01, -8.839, 14.577], [-4.277, -5.624, 14.572], [-6.341, -12.056, 14.566], [-1.804, -18.483, 14.558], [-4.073, -15.272, 14.558], [-6.134, -21.69, 14.556], [-1.031, -3.214, 12.757], [-3.299, 0.0, 12.757], [-3.093, -9.642, 12.757], [-5.36, -6.428, 12.757], [-0.825, -12.856, 12.757], [-2.886, -19.284, 12.757], [-5.154, -16.07, 12.757], [-7.216, -22.497, 12.757], [-3.196, -4.821, 12.757], [-5.464, -1.607, 12.757], [-5.257, -11.249, 12.757], [-0.928, -8.035, 12.757], [-2.99, -14.463, 12.757], [-5.051, -20.89, 12.757], [-7.319, -17.677, 12.757], [-2.783, -24.104, 12.757], [-3.247, -2.41, 12.642], [-7.164, -24.908, 12.642], [-5.309, -8.838, 12.642], [-0.979, -5.624, 12.642], [-3.041, -12.052, 12.642], [-5.103, -18.48, 12.642], [-7.371, -15.266, 12.642], [-2.835, -21.694, 12.642], [-4.33, -3.214, 10.811], [-8.247, -25.711, 10.811], [-6.391, -9.642, 10.811], [-2.062, -6.428, 10.811], [-4.124, -12.856, 10.811], [-6.185, -19.284, 10.811], [-1.856, -16.07, 10.811], [-3.917, -22.497, 10.811], [-6.494, -4.821, 10.811], [-2.165, -1.607, 10.811], [-1.959, -11.249, 10.811], [-4.226, -8.035, 10.811], [-6.288, -14.463, 10.811], [-1.752, -20.89, 10.811], [-4.02, -17.677, 10.811], [-6.082, -24.104, 10.811], [-6.546, -2.41, 10.82], [-3.866, -24.908, 10.82], [-2.01, -8.838, 10.82], [-4.278, -5.624, 10.82], [-6.34, -12.052, 10.82], [-1.804, -18.48, 10.82], [-4.072, -15.266, 10.82], [-6.134, -21.694, 10.82], [-1.031, -3.214, 8.892], [-4.948, -25.711, 8.892], [-3.093, -9.642, 8.892], [-5.36, -6.428, 8.892], [-0.825, -12.856, 8.892], [-2.886, -19.284, 8.892], [-5.154, -16.07, 8.892], [-7.216, -22.497, 8.892], [-3.196, -4.821, 8.892], [-5.464, -1.607, 8.892], [-5.257, -11.249, 8.892], [-0.928, -8.035, 8.892], [-2.99, -14.463, 8.892], [-5.051, -20.89, 8.892], [-7.319, -17.677, 8.892], [-2.783, -24.104, 8.892], [-3.247, -2.41, 8.969], [-7.164, -24.908, 8.969], [-5.309, -8.838, 8.969], [-0.979, -5.624, 8.969], [-3.041, -12.052, 8.969], [-5.103, -18.48, 8.969], [-7.371, -15.266, 8.969], [-2.835, -21.694, 8.969], [-4.33, -3.214, 7.006], [-8.247, -25.711, 7.006], [-6.391, -9.642, 7.006], [-2.062, -6.428, 7.006], [-4.124, -12.856, 7.006], [-6.185, -19.284, 7.006], [-1.856, -16.07, 7.006], [-3.917, -22.497, 7.006], [-6.494, -4.821, 7.006], [-2.165, -1.607, 7.006], [-1.959, -11.249, 7.006], [-4.226, -8.035, 7.006], [-6.288, -14.463, 7.006], [-1.752, -20.89, 7.006], [-4.02, -17.677, 7.006], [-6.082, -24.104, 7.006], [-6.546, -2.41, 7.099], [-3.866, -24.908, 7.099], [-2.01, -8.838, 7.099], [-4.278, -5.624, 7.099], [-6.34, -12.052, 7.099], [-1.804, -18.48, 7.099], [-4.072, -15.266, 7.099], [-6.134, -21.694, 7.099]]}}, {"contact_thickness": "6 planes", "contact_strains": [0.039, -0.0011], "area_A2": 169.63, "weight": 0.5, "values": {"electron_barrier_eV": 1.119, "hole_barrier_eV": 0.63, "work_function_of_slab_underside_eV": 4.846, "vacuum_level_change_on_adding_sheet_eV": -0.233, "rigid_work_of_separation_J_per_m2": 0.367, "spacing_between_outer_planes_A": 3.374}, "largest_force_eV_per_A": 0.037, "structure_from_learned_potential": {"cell_A": [[-6.598, 0.0, 0.0], [-1.649, -25.711, 0.0], [0.0, 0.0, 30.214]], "symbols": ["W", "Se", "Se", "W", "Se", "Se", "W", "Se", "Se", "W", "Se", "Se", "W", "Se", "Se", "W", "Se", "Se", "W", "Se", "Se", "W", "Se", "Se", "W", "Se", "Se", "W", "Se", "Se", "W", "Se", "Se", "W", "Se", "Se", "W", "Se", "Se", "W", "Se", "Se", "W", "Se", "Se", "W", "Se", "Se", "W", "Se", "Se", "W", "Se", "Se", "Si", "Si", "Si", "Si", "Si", "Si", "Si", "Si", "Si", "Si", "Si", "Si", "Si", "Si", "Si", "Si", "Ni", "Ni", "Ni", "Ni", "Ni", "Ni", "Ni", "Ni", "Si", "Si", "Si", "Si", "Si", "Si", "Si", "Si", "Si", "Si", "Si", "Si", "Si", "Si", "Si", "Si", "Ni", "Ni", "Ni", "Ni", "Ni", "Ni", "Ni", "Ni", "Si", "Si", "Si", "Si", "Si", "Si", "Si", "Si", "Si", "Si", "Si", "Si", "Si", "Si", "Si", "Si", "Ni", "Ni", "Ni", "Ni", "Ni", "Ni", "Ni", "Ni", "Si", "Si", "Si", "Si", "Si", "Si", "Si", "Si", "Si", "Si", "Si", "Si", "Si", "Si", "Si", "Si", "Ni", "Ni", "Ni", "Ni", "Ni", "Ni", "Ni", "Ni", "Si", "Si", "Si", "Si", "Si", "Si", "Si", "Si", "Si", "Si", "Si", "Si", "Si", "Si", "Si", "Si", "Ni", "Ni", "Ni", "Ni", "Ni", "Ni", "Ni", "Ni", "Si", "Si", "Si", "Si", "Si", "Si", "Si", "Si", "Si", "Si", "Si", "Si", "Si", "Si", "Si", "Si", "Ni", "Ni", "Ni", "Ni", "Ni", "Ni", "Ni", "Ni"], "positions_A": [[-12.311, -23.723, 21.509], [-12.319, -21.827, 23.187], [-12.324, -21.814, 19.844], [-9.02, -23.729, 21.517], [-9.022, -21.825, 23.185], [-9.017, -21.819, 19.866], [-10.675, -20.871, 21.52], [-10.675, -18.975, 23.2], [-10.67, -18.958, 19.873], [-12.325, -18.014, 21.536], [-12.323, -16.114, 23.211], [-12.321, -16.107, 19.876], [-7.371, -20.867, 21.522], [-7.374, -18.973, 23.203], [-7.381, -18.954, 19.871], [-9.026, -18.013, 21.541], [-9.024, -16.112, 23.214], [-9.025, -16.106, 19.887], [-10.675, -15.158, 21.547], [-10.67, -13.25, 23.213], [-10.67, -13.256, 19.885], [-12.32, -12.301, 21.542], [-12.315, -10.392, 23.204], [-12.309, -10.402, 19.876], [-7.374, -15.157, 21.545], [-7.371, -13.251, 23.212], [-7.371, -13.253, 19.878], [-9.02, -12.299, 21.543], [-9.014, -10.391, 23.206], [-9.014, -10.398, 19.875], [-10.663, -9.442, 21.537], [-10.659, -7.535, 23.201], [-10.658, -7.542, 19.873], [-12.308, -6.586, 21.532], [-12.308, -4.679, 23.201], [-12.307, -4.685, 19.874], [-7.365, -9.443, 21.532], [-7.363, -7.536, 23.197], [-7.357, -7.541, 19.866], [-9.011, -6.584, 21.527], [-9.011, -4.68, 23.196], [-9.008, -4.679, 19.863], [-10.66, -3.727, 21.528], [-10.658, -1.819, 23.191], [-10.66, -1.824, 19.864], [-7.361, -3.728, 21.531], [-7.364, -1.819, 23.196], [-7.352, -1.834, 19.862], [-9.009, -0.87, 21.518], [-9.017, 1.035, 23.186], [-9.009, 1.027, 19.842], [-5.714, -0.872, 21.525], [-5.713, 1.038, 23.183], [-5.715, 1.031, 19.864], [-4.278, -3.199, 16.534], [0.054, 0.016, 16.52], [-6.344, -9.605, 16.534], [-2.013, -6.4, 16.535], [-4.069, -12.821, 16.548], [-6.12, -19.254, 16.523], [-1.791, -16.041, 16.546], [-3.86, -22.473, 16.51], [-6.554, -4.85, 16.546], [-2.226, -1.643, 16.524], [-2.012, -11.276, 16.533], [-4.284, -8.06, 16.547], [-6.337, -14.486, 16.533], [-1.807, -20.907, 16.527], [-4.068, -17.69, 16.535], [-6.14, -24.135, 16.517], [-6.549, -2.41, 16.476], [-3.867, -24.911, 16.491], [-2.015, -8.834, 16.468], [-4.282, -5.622, 16.462], [-6.343, -12.047, 16.468], [-1.798, -18.483, 16.471], [-4.069, -15.263, 16.46], [-6.133, -21.699, 16.489], [-1.031, -3.214, 14.673], [-3.299, 0.0, 14.673], [-3.093, -9.642, 14.673], [-5.36, -6.428, 14.673], [-0.825, -12.856, 14.673], [-2.886, -19.284, 14.673], [-5.154, -16.07, 14.673], [-7.216, -22.497, 14.673], [-3.196, -4.821, 14.673], [-5.464, -1.607, 14.673], [-5.257, -11.249, 14.673], [-0.928, -8.035, 14.673], [-2.99, -14.463, 14.673], [-5.051, -20.89, 14.673], [-7.319, -17.677, 14.673], [-2.783, -24.104, 14.673], [-3.247, -2.41, 14.504], [-7.164, -24.908, 14.504], [-5.309, -8.838, 14.504], [-0.979, -5.624, 14.504], [-3.041, -12.052, 14.504], [-5.103, -18.48, 14.504], [-7.371, -15.266, 14.504], [-2.835, -21.694, 14.504], [-4.33, -3.214, 12.686], [-8.247, -25.711, 12.686], [-6.391, -9.642, 12.686], [-2.062, -6.428, 12.686], [-4.124, -12.856, 12.686], [-6.185, -19.284, 12.686], [-1.856, -16.07, 12.686], [-3.917, -22.497, 12.686], [-6.494, -4.821, 12.686], [-2.165, -1.607, 12.686], [-1.959, -11.249, 12.686], [-4.226, -8.035, 12.686], [-6.288, -14.463, 12.686], [-1.752, -20.89, 12.686], [-4.02, -17.677, 12.686], [-6.082, -24.104, 12.686], [-6.546, -2.41, 12.752], [-3.866, -24.908, 12.752], [-2.01, -8.838, 12.752], [-4.278, -5.624, 12.752], [-6.34, -12.052, 12.752], [-1.804, -18.48, 12.752], [-4.072, -15.266, 12.752], [-6.134, -21.694, 12.752], [-1.031, -3.214, 10.842], [-4.948, -25.711, 10.842], [-3.093, -9.642, 10.842], [-5.36, -6.428, 10.842], [-0.825, -12.856, 10.842], [-2.886, -19.284, 10.842], [-5.154, -16.07, 10.842], [-7.216, -22.497, 10.842], [-3.196, -4.821, 10.842], [-5.464, -1.607, 10.842], [-5.257, -11.249, 10.842], [-0.928, -8.035, 10.842], [-2.99, -14.463, 10.842], [-5.051, -20.89, 10.842], [-7.319, -17.677, 10.842], [-2.783, -24.104, 10.842], [-3.247, -2.41, 10.784], [-7.164, -24.908, 10.784], [-5.309, -8.838, 10.784], [-0.979, -5.624, 10.784], [-3.041, -12.052, 10.784], [-5.103, -18.48, 10.784], [-7.371, -15.266, 10.784], [-2.835, -21.694, 10.784], [-4.33, -3.214, 8.869], [-8.247, -25.711, 8.869], [-6.391, -9.642, 8.869], [-2.062, -6.428, 8.869], [-4.124, -12.856, 8.869], [-6.185, -19.284, 8.869], [-1.856, -16.07, 8.869], [-3.917, -22.497, 8.869], [-6.494, -4.821, 8.869], [-2.165, -1.607, 8.869], [-1.959, -11.249, 8.869], [-4.226, -8.035, 8.869], [-6.288, -14.463, 8.869], [-1.752, -20.89, 8.869], [-4.02, -17.677, 8.869], [-6.082, -24.104, 8.869], [-6.546, -2.41, 9.016], [-3.866, -24.908, 9.016], [-2.01, -8.838, 9.016], [-4.278, -5.624, 9.016], [-6.34, -12.052, 9.016], [-1.804, -18.48, 9.016], [-4.072, -15.266, 9.016], [-6.134, -21.694, 9.016], [-1.031, -3.214, 7.0], [-4.948, -25.711, 7.0], [-3.093, -9.642, 7.0], [-5.36, -6.428, 7.0], [-0.825, -12.856, 7.0], [-2.886, -19.284, 7.0], [-5.154, -16.07, 7.0], [-7.216, -22.497, 7.0], [-3.196, -4.821, 7.0], [-5.464, -1.607, 7.0], [-5.257, -11.249, 7.0], [-0.928, -8.035, 7.0], [-2.99, -14.463, 7.0], [-5.051, -20.89, 7.0], [-7.319, -17.677, 7.0], [-2.783, -24.104, 7.0], [-3.247, -2.41, 7.083], [-7.164, -24.908, 7.083], [-5.309, -8.838, 7.083], [-0.979, -5.624, 7.083], [-3.041, -12.052, 7.083], [-5.103, -18.48, 7.083], [-7.371, -15.266, 7.083], [-2.835, -21.694, 7.083]]}, "structure_after_dft": {"cell_A": [[-6.598, 0.0, 0.0], [-1.649, -25.711, 0.0], [0.0, 0.0, 30.214]], "symbols": ["W", "Se", "Se", "W", "Se", "Se", "W", "Se", "Se", "W", "Se", "Se", "W", "Se", "Se", "W", "Se", "Se", "W", "Se", "Se", "W", "Se", "Se", "W", "Se", "Se", "W", "Se", "Se", "W", "Se", "Se", "W", "Se", "Se", "W", "Se", "Se", "W", "Se", "Se", "W", "Se", "Se", "W", "Se", "Se", "W", "Se", "Se", "W", "Se", "Se", "Si", "Si", "Si", "Si", "Si", "Si", "Si", "Si", "Si", "Si", "Si", "Si", "Si", "Si", "Si", "Si", "Ni", "Ni", "Ni", "Ni", "Ni", "Ni", "Ni", "Ni", "Si", "Si", "Si", "Si", "Si", "Si", "Si", "Si", "Si", "Si", "Si", "Si", "Si", "Si", "Si", "Si", "Ni", "Ni", "Ni", "Ni", "Ni", "Ni", "Ni", "Ni", "Si", "Si", "Si", "Si", "Si", "Si", "Si", "Si", "Si", "Si", "Si", "Si", "Si", "Si", "Si", "Si", "Ni", "Ni", "Ni", "Ni", "Ni", "Ni", "Ni", "Ni", "Si", "Si", "Si", "Si", "Si", "Si", "Si", "Si", "Si", "Si", "Si", "Si", "Si", "Si", "Si", "Si", "Ni", "Ni", "Ni", "Ni", "Ni", "Ni", "Ni", "Ni", "Si", "Si", "Si", "Si", "Si", "Si", "Si", "Si", "Si", "Si", "Si", "Si", "Si", "Si", "Si", "Si", "Ni", "Ni", "Ni", "Ni", "Ni", "Ni", "Ni", "Ni", "Si", "Si", "Si", "Si", "Si", "Si", "Si", "Si", "Si", "Si", "Si", "Si", "Si", "Si", "Si", "Si", "Ni", "Ni", "Ni", "Ni", "Ni", "Ni", "Ni", "Ni"], "positions_A": [[-12.316, -23.728, 21.503], [-12.322, -21.83, 23.174], [-12.325, -21.815, 19.833], [-9.018, -23.729, 21.518], [-9.021, -21.826, 23.185], [-9.021, -21.826, 19.86], [-10.672, -20.874, 21.519], [-10.675, -18.977, 23.195], [-10.668, -18.964, 19.864], [-12.321, -18.015, 21.53], [-12.323, -16.119, 23.208], [-12.318, -16.106, 19.869], [-7.374, -20.87, 21.517], [-7.372, -18.975, 23.192], [-7.38, -18.954, 19.859], [-9.025, -18.015, 21.538], [-9.02, -16.115, 23.209], [-9.024, -16.102, 19.885], [-10.673, -15.158, 21.551], [-10.668, -13.253, 23.217], [-10.667, -13.25, 19.894], [-12.318, -12.299, 21.554], [-12.314, -10.392, 23.218], [-12.31, -10.397, 19.884], [-7.37, -15.156, 21.544], [-7.37, -13.254, 23.215], [-7.37, -13.245, 19.876], [-9.017, -12.296, 21.552], [-9.012, -10.389, 23.216], [-9.015, -10.385, 19.885], [-10.664, -9.438, 21.554], [-10.656, -7.528, 23.211], [-10.658, -7.533, 19.888], [-12.31, -6.583, 21.546], [-12.306, -4.671, 23.202], [-12.301, -4.686, 19.876], [-7.361, -9.438, 21.548], [-7.361, -7.531, 23.212], [-7.358, -7.54, 19.869], [-9.004, -6.578, 21.54], [-9.007, -4.671, 23.202], [-9.01, -4.68, 19.859], [-10.654, -3.722, 21.532], [-10.656, -1.814, 23.19], [-10.668, -1.825, 19.854], [-7.36, -3.729, 21.53], [-7.364, -1.818, 23.185], [-7.349, -1.836, 19.851], [-9.011, -0.874, 21.51], [-9.02, 1.031, 23.171], [-9.009, 1.026, 19.831], [-5.712, -0.87, 21.525], [-5.713, 1.038, 23.182], [-5.725, 1.028, 19.856], [-4.271, -3.194, 16.506], [0.06, 0.024, 16.497], [-6.333, -9.608, 16.504], [-2.003, -6.401, 16.507], [-4.065, -12.825, 16.503], [-6.12, -19.249, 16.497], [-1.794, -16.041, 16.503], [-3.854, -22.463, 16.493], [-6.56, -4.852, 16.503], [-2.232, -1.641, 16.5], [-2.017, -11.285, 16.497], [-4.287, -8.069, 16.497], [-6.347, -14.49, 16.504], [-1.812, -20.914, 16.501], [-4.079, -17.695, 16.509], [-6.145, -24.137, 16.496], [-6.549, -2.41, 16.478], [-3.868, -24.906, 16.493], [-2.01, -8.841, 16.472], [-4.279, -5.628, 16.471], [-6.34, -12.049, 16.469], [-1.801, -18.48, 16.472], [-4.072, -15.261, 16.464], [-6.132, -21.696, 16.49], [-1.031, -3.214, 14.674], [-3.299, 0.0, 14.674], [-3.093, -9.642, 14.674], [-5.36, -6.428, 14.674], [-0.825, -12.856, 14.674], [-2.886, -19.284, 14.674], [-5.154, -16.07, 14.674], [-7.216, -22.497, 14.674], [-3.196, -4.821, 14.674], [-5.464, -1.607, 14.674], [-5.257, -11.249, 14.674], [-0.928, -8.035, 14.674], [-2.99, -14.463, 14.674], [-5.051, -20.89, 14.674], [-7.319, -17.677, 14.674], [-2.783, -24.104, 14.674], [-3.247, -2.41, 14.488], [-7.164, -24.908, 14.488], [-5.309, -8.838, 14.488], [-0.979, -5.624, 14.488], [-3.041, -12.052, 14.488], [-5.103, -18.48, 14.488], [-7.371, -15.266, 14.488], [-2.835, -21.694, 14.488], [-4.33, -3.214, 12.674], [-8.247, -25.711, 12.674], [-6.391, -9.642, 12.674], [-2.062, -6.428, 12.674], [-4.124, -12.856, 12.674], [-6.185, -19.284, 12.674], [-1.856, -16.07, 12.674], [-3.917, -22.497, 12.674], [-6.494, -4.821, 12.674], [-2.165, -1.607, 12.674], [-1.959, -11.249, 12.674], [-4.226, -8.035, 12.674], [-6.288, -14.463, 12.674], [-1.752, -20.89, 12.674], [-4.02, -17.677, 12.674], [-6.082, -24.104, 12.674], [-6.546, -2.41, 12.762], [-3.866, -24.908, 12.762], [-2.01, -8.838, 12.762], [-4.278, -5.624, 12.762], [-6.34, -12.052, 12.762], [-1.804, -18.48, 12.762], [-4.072, -15.266, 12.762], [-6.134, -21.694, 12.762], [-1.031, -3.214, 10.851], [-4.948, -25.711, 10.851], [-3.093, -9.642, 10.851], [-5.36, -6.428, 10.851], [-0.825, -12.856, 10.851], [-2.886, -19.284, 10.851], [-5.154, -16.07, 10.851], [-7.216, -22.497, 10.851], [-3.196, -4.821, 10.851], [-5.464, -1.607, 10.851], [-5.257, -11.249, 10.851], [-0.928, -8.035, 10.851], [-2.99, -14.463, 10.851], [-5.051, -20.89, 10.851], [-7.319, -17.677, 10.851], [-2.783, -24.104, 10.851], [-3.247, -2.41, 10.766], [-7.164, -24.908, 10.766], [-5.309, -8.838, 10.766], [-0.979, -5.624, 10.766], [-3.041, -12.052, 10.766], [-5.103, -18.48, 10.766], [-7.371, -15.266, 10.766], [-2.835, -21.694, 10.766], [-4.33, -3.214, 8.868], [-8.247, -25.711, 8.868], [-6.391, -9.642, 8.868], [-2.062, -6.428, 8.868], [-4.124, -12.856, 8.868], [-6.185, -19.284, 8.868], [-1.856, -16.07, 8.868], [-3.917, -22.497, 8.868], [-6.494, -4.821, 8.868], [-2.165, -1.607, 8.868], [-1.959, -11.249, 8.868], [-4.226, -8.035, 8.868], [-6.288, -14.463, 8.868], [-1.752, -20.89, 8.868], [-4.02, -17.677, 8.868], [-6.082, -24.104, 8.868], [-6.546, -2.41, 9.025], [-3.866, -24.908, 9.025], [-2.01, -8.838, 9.025], [-4.278, -5.624, 9.025], [-6.34, -12.052, 9.025], [-1.804, -18.48, 9.025], [-4.072, -15.266, 9.025], [-6.134, -21.694, 9.025], [-1.031, -3.214, 7.033], [-4.948, -25.711, 7.033], [-3.093, -9.642, 7.033], [-5.36, -6.428, 7.033], [-0.825, -12.856, 7.033], [-2.886, -19.284, 7.033], [-5.154, -16.07, 7.033], [-7.216, -22.497, 7.033], [-3.196, -4.821, 7.033], [-5.464, -1.607, 7.033], [-5.257, -11.249, 7.033], [-0.928, -8.035, 7.033], [-2.99, -14.463, 7.033], [-5.051, -20.89, 7.033], [-7.319, -17.677, 7.033], [-2.783, -24.104, 7.033], [-3.247, -2.41, 7.08], [-7.164, -24.908, 7.08], [-5.309, -8.838, 7.08], [-0.979, -5.624, 7.08], [-3.041, -12.052, 7.08], [-5.103, -18.48, 7.08], [-7.371, -15.266, 7.08], [-2.835, -21.694, 7.08]]}}], "run_times": ["starting structure from the learned potential PET-MAD, 2 runs (174 to 198 atoms): 93 to 119 s each on 16 vCPUs (AMD EPYC, Intel Xeon).", "r²SCAN+rVV10 relaxation in our DFT code, 2 runs (174 to 198 atoms): 671 to 1,061 s each on 60 vCPUs (AMD EPYC).", "r²SCAN+rVV10 single point in our DFT code, 2 runs (174 to 198 atoms): 311 to 438 s each on 60 vCPUs (AMD EPYC).", "r²SCAN+rVV10 single points on the whole and its two parts in our DFT code, 2 runs (174 to 198 atoms): 436 to 556 s each on 60 vCPUs (AMD EPYC)."]}